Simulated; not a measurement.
{"formula": "Sc6Rh7Ga16", "space_group": "Fm-3m", "property": "phonon-limited electrical resistivity", "method": {"name": "An attempt at harmonic phonons and their coupling to the electrons by linear response in r²SCAN, without spin–orbit coupling", "program": "dft", "known_error": "In our tests, several metals that have been made had an imaginary phonon in PBEsol, and of the 48 that didn't, three had one in r²SCAN."}, "values": {"resistivity_300K_microohm_cm": null}, "structure": {"cell": {"a": 12.322}, "sites": [["Sc", "24e", 0.2846, 0, 0], ["Rh", "4a", 0, 0, 0], ["Rh", "24d", 0, 0.25, 0.25], ["Ga", "32f", 0.1236, 0.1236, 0.1236], ["Ga", "32f", 0.3429, 0.3429, 0.3429]], "relaxed_in": "r²SCAN", "starting_structure": "a calculated one from the Materials Project"}, "ground_state": {"method": "r²SCAN", "program": "dft", "energy_above_hull_meV_per_atom": 57, "magnetic_order": "none"}, "notes_on_the_results": {"notes": ["No value is given. In r²SCAN it has an imaginary harmonic phonon, of 5.1i meV at Γ. The crystal may distort, or be held by its atoms' own motion, or the functional may be wrong. In that phonon, Ga has 97% of the atoms' mean square displacement. Of the mean square motion between Ga and its nearest neighbours (Ga and Rh), 4% is along the bonds and the rest across them."]}, "run_times": {"this_property": ["r²SCAN single point (29 atoms, 3×3×3 k-mesh): 17 s on 4 vCPUs (AMD EPYC).", "r²SCAN single point (29 atoms, 6×6×6 k-mesh): 13 s on 16 vCPUs (AMD EPYC).", "r²SCAN relaxation (29 atoms, 5×5×5 k-mesh, 2 steps): 10 s on 16 vCPUs (AMD EPYC).", "r²SCAN DFPT electron–phonon coupling with its ground state, Boltzmann resistivity and Eliashberg equations, stopped early after an imaginary phonon (29 atoms, 108 k-points, 4-point q-mesh): 10 min on 60 vCPUs (Intel Xeon).", "Together these used 10 vCPU-hours."]}}